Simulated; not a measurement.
{"title": "The residual resistivity of amorphous Ni54Al36C10", "composition, at.%": {"Ni": 54.3, "Al": 35.7, "C": 10.0}, "series": ["The residual resistivity of amorphous Ni–Al–C with Ni:Al about 3:2", "The residual resistivity of amorphous Ni–Al–C with about 10 at.% C"], "method": "The Kubo–Greenwood formula, summed by our own script on the levels and velocities of plane-wave PAW DFT in VASP 6.6.1, in r²SCAN, PBEsol and LDA, all on structures that PBEsol relaxed at 520 eV on 2×2×2 k-points. Each method has one self-consistent run on each cell, on 8 other inequivalent k-points, at 400 eV, with a Gaussian smearing of 0.1 eV and the PBE PAW datasets C, Al and Ni. These cells have no spin, since PBEsol, begun with parallel moments, had kept none over 0.15 μB by the end of its relaxation, though its iterations can lose weak ones. A periodic cell conducts perfectly by itself, so each one's conductivity, as a mean over directions, was summed with an added scattering rate η of 0.1 to 0.5 eV (a Lorentzian's half width), and fitted to 1/(ρ + aη) + cη. The result is the cells' mean ρ, and the extrapolation is our own. The atoms are at rest, so it leaves out phonons, as well as grain boundaries, surfaces, spin–orbit coupling and localisation beyond the cell.", "structures found by": "Three glasses of 140 atoms in a cube were quenched on the learned potential PET-MAD-XS, which has no spin, with every mass set to 40 u. Each random packing was held at 4200 K for 4 ps, cooled to 1260 K at a fixed volume, in 20 ps, and then further at zero pressure. The learned potential PET-MAD relaxed its atoms, and PBEsol then relaxed those and its volume. That is a far faster quench than any real one, and a deposited film may be less dense, differently ordered, partly crystalline or of several phases.", "our tests": "We haven't tested the size of the glass's cell, or the speed of its quench.", "lab check": "This method missed its lab check on glasses. r²SCAN (or PBEsol, for one with moments) was off by a factor of 1.5 on average, where our limit for passing is 1.35, against the measured resistivities of 14 amorphous alloys of transition metals with Si, Al or N. It was too low for 12 of them, and sevenfold too low for the richest in Si. It also put two of Ti with Si in the wrong order, among three pairs that differ only in composition. All were of two elements, only one had N, and none had Cu, Ru, Rh, Ir, B, C, O or two transition metals.", "doubts": ["Some of these results are doubtful; see the notes after them."], "results": {"r²SCAN": {"the residual resistivity, in µΩ·cm": 155, "the same from each cell alone, µΩ·cm": [145, 168, 153], "the same from η of 0.2 to 0.6 eV, µΩ·cm": 156, "states at the Fermi level, per eV and atom": 0.39}, "PBEsol": {"the residual resistivity, in µΩ·cm": 150, "the same from each cell alone, µΩ·cm": [140, 161, 148], "the same from η of 0.2 to 0.6 eV, µΩ·cm": 151, "states at the Fermi level, per eV and atom": 0.41}, "LDA": {"the residual resistivity, in µΩ·cm": 148, "the same from each cell alone, µΩ·cm": [138, 159, 146], "the same from η of 0.2 to 0.6 eV, µΩ·cm": 148, "states at the Fermi level, per eV and atom": 0.41}}, "the methods' range, as % of their mean": 5, "each element's rough share of the states at the Fermi level within the atoms' spheres, in r²SCAN, %": {"Ni": 90, "Al": 6, "C": 4}, "the relaxed cells, in PBEsol": {"density, g/cm³": 6.23, "shortest and typical distance from an atom of the first element to the nearest of the second, Å": {"C–C": [1.38, 3.04], "C–Al": [2.03, 2.21], "C–Ni": [1.81, 1.88], "Al–Al": [2.51, 2.69], "Al–Ni": [2.26, 2.35], "Ni–Ni": [2.26, 2.45]}}, "the first cell": {"vectors, Å": [[11.686, 0.0, 0.0], [0.0, 11.686, 0.0], [0.0, 0.0, 11.686]], "atoms, Å": [["C", 8.48, 8.53, 6.92], ["C", 2.65, 9.15, 9.83], ["C", 9.24, 4.18, 8.42], ["C", 3.77, 3.81, 3.47], ["C", 10.07, 5.28, 8.13], ["C", 1.23, 0.42, 8.87], ["C", 3.7, 10.01, 1.31], ["C", 8.21, 7.99, 10.08], ["C", 8.51, 6.52, 4.57], ["C", 2.34, 2.66, 11.48], ["C", 7.85, 6.65, 9.79], ["C", 10.69, 8.63, 3.0], ["C", 4.0, 8.06, 5.87], ["C", 2.99, 1.78, 0.66], ["Al", 1.23, 6.96, 7.41], ["Al", 9.3, 2.44, 4.85], ["Al", 9.55, 1.93, 0.36], ["Al", 5.48, 4.06, 0.5], ["Al", 2.9, 3.34, 9.54], ["Al", 0.84, 10.18, 6.0], ["Al", 7.61, 2.41, 2.64], ["Al", 4.33, 1.12, 6.11], ["Al", 1.25, 1.22, 5.88], ["Al", 5.6, 7.34, 2.66], ["Al", 3.61, 11.02, 9.52], ["Al", 7.82, 7.2, 0.61], ["Al", 2.3, 1.14, 2.52], ["Al", 1.07, 3.76, 5.66], ["Al", 0.48, 11.47, 3.71], ["Al", 5.77, 3.24, 7.16], ["Al", 11.55, 6.3, 11.42], ["Al", 1.0, 11.51, 0.38], ["Al", 4.7, 10.95, 2.95], ["Al", 2.84, 6.05, 0.69], ["Al", 8.24, 3.29, 10.0], ["Al", 9.0, 0.32, 7.66], ["Al", 5.37, 1.43, 1.54], ["Al", 2.28, 5.93, 9.68], ["Al", 8.29, 11.24, 5.05], ["Al", 8.85, 9.69, 2.25], ["Al", 6.66, 9.26, 4.02], ["Al", 10.7, 2.63, 7.13], ["Al", 11.04, 4.65, 4.0], ["Al", 7.42, 11.4, 0.51], ["Al", 11.15, 9.45, 11.27], ["Al", 5.66, 5.98, 6.91], ["Al", 11.38, 8.96, 8.4], ["Al", 5.04, 8.85, 8.68], ["Al", 6.69, 1.38, 8.82], ["Al", 6.51, 5.41, 4.35], ["Al", 2.87, 5.51, 5.97], ["Al", 3.75, 10.07, 6.37], ["Al", 5.13, 5.99, 9.65], ["Al", 2.52, 7.07, 3.41], ["Al", 9.62, 0.49, 2.93], ["Al", 9.64, 5.54, 1.7], ["Al", 1.08, 8.21, 1.4], ["Al", 11.05, 7.9, 5.71], ["Al", 7.3, 10.28, 9.43], ["Al", 11.49, 3.89, 9.65], ["Al", 10.91, 0.76, 9.91], ["Al", 5.1, 9.72, 11.56], ["Al", 8.75, 4.82, 6.18], ["Al", 0.63, 3.44, 1.89], ["Ni", 4.61, 6.69, 4.8], ["Ni", 3.63, 0.0, 0.5], ["Ni", 11.48, 6.21, 9.0], ["Ni", 9.92, 3.01, 2.5], ["Ni", 5.7, 8.52, 6.33], ["Ni", 6.86, 1.06, 6.4], ["Ni", 8.71, 8.52, 5.03], ["Ni", 10.22, 6.92, 3.66], ["Ni", 5.69, 10.96, 5.25], ["Ni", 9.4, 5.4, 10.15], ["Ni", 7.06, 5.33, 10.92], ["Ni", 3.29, 3.39, 1.69], ["Ni", 5.65, 0.08, 10.47], ["Ni", 8.59, 9.33, 11.39], ["Ni", 11.32, 10.12, 1.96], ["Ni", 10.24, 7.86, 1.29], ["Ni", 3.99, 4.73, 8.0], ["Ni", 3.73, 7.76, 10.52], ["Ni", 6.84, 2.04, 11.41], ["Ni", 4.21, 5.49, 2.6], ["Ni", 2.83, 11.45, 4.6], ["Ni", 2.19, 9.21, 8.02], ["Ni", 9.68, 7.23, 7.62], ["Ni", 8.27, 2.83, 7.44], ["Ni", 6.68, 9.18, 1.56], ["Ni", 11.55, 11.51, 7.77], ["Ni", 7.66, 6.86, 6.21], ["Ni", 2.19, 8.18, 5.69], ["Ni", 0.11, 2.26, 4.03], ["Ni", 5.51, 1.38, 4.02], ["Ni", 4.59, 4.1, 5.2], ["Ni", 2.05, 4.56, 3.56], ["Ni", 7.95, 7.4, 2.99], ["Ni", 11.49, 1.15, 1.79], ["Ni", 5.23, 6.51, 0.43], ["Ni", 2.47, 0.09, 7.48], ["Ni", 10.55, 0.5, 5.58], ["Ni", 7.43, 10.08, 6.97], ["Ni", 7.04, 3.14, 5.02], ["Ni", 1.16, 8.03, 10.08], ["Ni", 3.73, 8.18, 1.56], ["Ni", 9.93, 11.31, 0.39], ["Ni", 0.39, 2.22, 11.31], ["Ni", 2.38, 9.59, 11.65], ["Ni", 8.5, 0.67, 10.2], ["Ni", 10.66, 4.07, 0.2], ["Ni", 0.82, 6.28, 4.83], ["Ni", 2.99, 2.37, 4.39], ["Ni", 1.09, 10.51, 9.78], ["Ni", 7.46, 5.28, 8.41], ["Ni", 3.68, 7.21, 7.58], ["Ni", 4.08, 8.96, 4.14], ["Ni", 1.43, 4.56, 7.93], ["Ni", 0.94, 2.15, 8.34], ["Ni", 10.08, 7.8, 10.12], ["Ni", 2.92, 2.85, 6.93], ["Ni", 5.68, 3.56, 9.6], ["Ni", 5.54, 3.51, 2.95], ["Ni", 1.5, 4.38, 11.52], ["Ni", 8.67, 4.76, 3.74], ["Ni", 4.42, 2.14, 11.1], ["Ni", 8.26, 3.86, 0.72], ["Ni", 4.32, 1.62, 8.59], ["Ni", 9.91, 9.85, 6.74], ["Ni", 6.91, 5.37, 1.95], ["Ni", 0.52, 5.96, 2.07], ["Ni", 2.29, 10.17, 2.47], ["Ni", 9.79, 10.41, 9.41], ["Ni", 2.23, 1.07, 10.26], ["Ni", 10.33, 10.05, 4.24], ["Ni", 7.31, 7.96, 8.32], ["Ni", 5.37, 11.13, 7.85], ["Ni", 7.09, 11.53, 2.9], ["Ni", 6.33, 8.04, 10.57], ["Ni", 0.71, 8.74, 3.82], ["Ni", 11.13, 5.35, 6.59]]}, "notes_on_the_results": {"doubts": ["Up to 6 of a cell's light atoms ended within 1.6 Å of another, and so are bonded to each other.", "A relaxation stopped early, with forces of up to 0.18 eV/Å and pressures of up to 0.2 GPa."]}, "run_times": ["melting and quenching, on the learned potential PET-MAD-XS, 3 runs (140 atoms): 701 to 751 s each on 4 vCPUs (Intel Xeon).", "relaxations with the learned potential PET-MAD, and not DFT, 3 runs (140 atoms): 26 to 53 s each on 4 vCPUs (AMD EPYC).", "PBEsol test for moments, in VASP, 3 runs (140 atoms): 460 to 610 s each on 32 vCPUs (AMD EPYC).", "PBEsol relaxation, in VASP, 9 runs (140 atoms): 620 to 3,025 s each on 32 vCPUs (AMD EPYC, Intel Xeon).", "r²SCAN single point with optical matrix elements, in VASP, 3 runs (140 atoms): 863 to 1,480 s each on 32 vCPUs (AMD EPYC).", "PBEsol single point with optical matrix elements, in VASP, 3 runs (140 atoms): 591 to 884 s each on 32 vCPUs (AMD EPYC, Intel Xeon).", "LDA single point with optical matrix elements, in VASP, 3 runs (140 atoms): 601 to 787 s each on 32 vCPUs (AMD EPYC, Intel Xeon)."]}